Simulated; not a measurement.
{"formula": "Fe2TiO4", "space_group": "P2_1/c", "property": "a calculation that gave no result", "of": "a U for most anions' p and metals' d shells, and the gap", "method": {"name": "ACBN0, starting from the crystal as relaxed in r²SCAN+U (U = 2.5 eV on Fe and 1.4 eV on Ti)", "program": "Octopus 16.4", "in_general": "ACBN0 gives most anions' p shells and most metals' filled or filling d shells a U, from their Hartree–Fock energy, self-consistently in PBEsol without spin–orbit coupling. Its orbitals aren't orthogonalised, which can change gaps by 1 eV. A magnet starts from its ground state's order, and its orbitals' states aren't searched. On 67 crystals, four magnetic, our tests missed measured gaps by 0.5 eV on average, and by up to 2.4. Our own scripts read the gaps from them.", "caveats": ["The real crystal is a cubic inverse spinel, with Ti and Fe mixed on the octahedral sites. This is an ordered model of it, in Imma, whose a and b axes lie at 45° to the cube's."]}, "notes": ["Its times may leave out other runs that it had begun."], "structure": {"cell": {"a": 5.902, "b": 5.978, "c": 10.661, "beta": 123.46}, "sites": [["Fe", "2a", 0, 0, 0], ["Fe", "2b", 0.5, 0, 0], ["Fe", "4e", 0.1341, 0.0169, 0.3857], ["Ti", "4e", 0.4913, 0.7461, 0.741], ["O", "4e", 0.2739, 0.507, 0.7484], ["O", "4e", 0.277, 0.0075, 0.7523], ["O", "4e", 0.2804, 0.2269, 0.0291], ["O", "4e", 0.2796, 0.7394, 0.031]], "relaxed_in": "r²SCAN+U (U = 2.5 eV on Fe and 1.4 eV on Ti)", "starting_structure": "a guess, made by putting its elements into the structure of NiFe2O4 from the Materials Project"}, "notes_on_the_results": {"notes": ["The calculation was stopped at our limit on time or memory, which doesn't show that ACBN0 fails here."]}, "run_times": {"this_calculation": ["Octopus, PBEsol ACBN0 self-consistent DFT+U ground state, unfinished (28 atoms, 32 k-points, 36×36×52 real-space grid, spin-polarised): 9.8 h on 60 vCPUs (Intel Xeon)."]}}